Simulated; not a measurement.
{"formula": "RbBS2", "space_group": "R-3c", "property": "Seebeck coefficient against doping and temperature", "of": {"carriers": "electrons"}, "method": {"name": "Boltzmann equation at a constant relaxation time, on HSE06's bands with spin–orbit coupling, as our own script fitted them to its levels and r²SCAN's", "program": "The DFT code and BoltzTraP2 26.3.1", "known_error": "In our only tests with gaps over 1 eV in r²SCAN, on three oxides and TiCoSb, whose gaps reach 2.2 eV, it fell short of all 14 measured coefficients, typically by a third."}, "notes": ["BoltzTraP2 interpolated the bands from 70 k-points that symmetry leaves distinct, and misses further points near the edges by about 4 meV.", "Each mass is that of one parabolic band with as many electrons and the same conductivity or Seebeck coefficient.", "The values without an axis are for grains of all orientations side by side.", "While one sign of carrier conducts, the coefficient depends on how the relaxation time changes with energy, and not on its length. The second set of values has scattering in proportion to the density of states, which in doped crystals missed measurements by more, nearly always falling short, and sometimes had the wrong sign.", "The highest power factor is sought among the dopings of 10¹⁷ to 10²¹ per cm³ that give the coefficient the carriers' own sign, and leave the Fermi level within 0.5 eV of the gap.", "Doping only moves the Fermi level in the static crystal's bands, which is crude at 10²¹ per cm³. Phonon drag and polarons are left out, and whether the crystal can be so doped or so heated isn't calculated.", "The remaining notes are on the crystal's structure and ground state.", "The gap in r²SCAN+rVV10 is typically 20 to 30% too narrow, by our tests."], "values": {"net_doping_per_cm3": [1e+18, 1e+19, 1e+20, 1e+21], "seebeck_coefficient_microvolt_per_K": {"300 K": [-706, -508, -309, -110], "600 K": [-748, -550, -351, -149], "900 K": [-772, -574, -375, -173]}, "seebeck_coefficient_with_scattering_by_density_of_states_microvolt_per_K": {"300 K": [-693, -495, -299, -117], "600 K": [-752, -554, -356, -156], "900 K": [-777, -579, -380, -179]}, "seebeck_coefficient_by_axis_microvolt_per_K": {"a": {"300 K": [-707, -509, -311, -113], "600 K": [-750, -552, -353, -151], "900 K": [-773, -574, -376, -173]}, "c": {"300 K": [-703, -504, -306, -103], "600 K": [-743, -544, -345, -142], "900 K": [-770, -572, -373, -173]}}, "conductivity_over_relaxation_time_1e18_per_ohm_m_s": {"300 K": [0.0092, 0.092, 0.91, 8.0], "600 K": [0.0071, 0.071, 0.7, 6.3], "900 K": [0.0057, 0.057, 0.57, 5.1]}, "conductivity_over_relaxation_time_by_axis_1e18_per_ohm_m_s": {"a": {"300 K": [0.01, 0.1, 1.0, 8.9], "600 K": [0.008, 0.08, 0.79, 7.1], "900 K": [0.0065, 0.065, 0.64, 5.8]}, "c": {"300 K": [0.0072, 0.072, 0.71, 6.1], "600 K": [0.0053, 0.053, 0.52, 4.5], "900 K": [0.0042, 0.042, 0.41, 3.7]}}, "fermi_level_above_the_conduction_band_bottom_eV": {"300 K": [-0.16, -0.1, -0.04, 0.04], "600 K": [-0.36, -0.24, -0.12, 0.02], "900 K": [-0.58, -0.4, -0.22, -0.02]}, "conductivity_mass_in_electron_masses": {"300 K": [3.1, 3.1, 3.1, 3.5], "600 K": [4.0, 4.0, 4.0, 4.5], "900 K": [4.9, 4.9, 5.0, 5.5]}, "seebeck_mass_in_electron_masses": {"300 K": [5.2, 5.2, 5.1, 4.1], "600 K": [3.6, 3.6, 3.5, 3.0], "900 K": [2.9, 2.9, 2.8, 2.5]}, "highest_power_factor_over_relaxation_time_1e10_W_per_m_K2_s": {"300 K": 13, "600 K": 15, "900 K": 16}, "doping_at_that_power_factor_per_cm3": {"300 K": 4e+20, "600 K": 6e+20, "900 K": 8e+20}, "seebeck_coefficient_at_that_power_factor_microvolt_per_K": {"300 K": -183, "600 K": -193, "900 K": -194}, "gap_of_these_bands_eV": 3.82}, "structure": {"cell": {"a": 15.908, "c": 8.702}, "sites": [["Rb", "18e", 0.4472, 0, 0.25], ["B", "18e", 0.1132, 0, 0.25], ["S", "18e", 0.2246, 0, 0.25], ["S", "18e", 0.8828, 0, 0.25]], "relaxed_in": "r²SCAN+rVV10", "starting_structure": "a measured one from the Crystallography Open Database"}, "ground_state": {"method": "r²SCAN+rVV10", "program": "dft", "energy_above_hull_meV_per_atom": 0, "magnetic_order": "none"}, "notes_on_the_results": {"notes": ["The bands are r²SCAN's, corrected by a fit to HSE06's own levels at 34 k-points. Near the edges the fit misses a point that is left out of it by about 5 meV, on average.", "The bands have a gap of 3.82 eV, against a gap of 3.12 eV in r²SCAN with spin–orbit coupling.", "Within 0.3 eV of their bottom, the conduction bands have minima at Γ (one valley, shared by 2 bands) and at a point near k = (0.27, 0.02, 0.25) (6 valleys, 0.21 eV higher). Here k is in the reciprocal axes of the conventional cell. Valleys with a barrier of under 15 meV between them count as one."]}, "run_times": {"this_property": ["r²SCAN single point (24 atoms, 3×3×3 k-mesh): 11 s on 4 vCPUs (AMD EPYC).", "r²SCAN single point (24 atoms, 80 k-points): 8 s on 16 vCPUs (AMD EPYC).", "r²SCAN single point with band energies (24 atoms, 3×3×3 k-mesh, bands at 37 k-points): 12 s on 16 vCPUs (AMD EPYC).", "r²SCAN single point with band energies (24 atoms, 3×3×3 k-mesh, bands at 3 k-points): 12 s on 4 vCPUs (AMD EPYC).", "r²SCAN+SOC single point with band energies, 4 runs (24 atoms, 3×3×3 k-mesh): from 17 s (bands at 20 k-points) to 55 s (bands at 64 k-points) on 16 vCPUs, summing to 2.3 min.", "Gaussian-process model of a hybrid's correction to the bands, 3 runs: 1 to 2 s each on 4 vCPUs (AMD EPYC), summing to 5 s.", "HSE06+SOC single point with band energies, 3 runs (24 atoms, 2×2×2 k-mesh, light settings): from 2.4 min (bands at 9 k-points) to 4.6 min (bands at 12 k-points) on 32 vCPUs (Intel Xeon), summing to 11 min.", "BoltzTraP2, band interpolation and Boltzmann transport (24 atoms, 17 bands, 70 irreducible k-points): 7 s on 4 vCPUs (AMD EPYC).", "BoltzTraP2, band interpolation and search for valleys (24 atoms, 17 bands, 70 irreducible k-points): 3 s on 4 vCPUs (AMD EPYC).", "Together these used 6.7 vCPU-hours."]}}